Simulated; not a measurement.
{"formula": "HfPd12Sn3", "space_group": "P4/mmm", "property": "optical response and colour of a metal", "method": {"name": "r²SCAN", "program": "dft", "known_error": "In our tests on 21 metals, its reflectance near 633 nm missed the measured one by 4 percentage points in the median, but by 19 to 28 in copper, TiN and AuAl₂, and in an earlier test by 38 in VN."}, "notes": ["The spectrum is that of independent particles, without local fields or spin–orbit coupling. The free electrons' damping isn't calculated, but taken as 0.1 eV. The transitions between bands are smeared by 0.1 eV, and their lifetimes, which would smooth peaks and dips, are left out.", "A reflectance is a flat surface's at normal incidence, and the colour is that of its mirror reflection in daylight. They and ε are means over polarisations. The film is free-standing and has that mean ε, and the sunlight is AM1.5G. The sphere is far smaller than the wavelength, and a value for a range is a mean over photon energy.", "The lowest plasmon is taken as the first energy at which ε₁ rises through zero with an ε₂ under 2, or under 5 if that zero is sharp."], "structure": {"cell": {"a": 3.998, "c": 15.983}, "sites": [["Hf", "1a", 0, 0, 0], ["Pd", "1c", 0.5, 0.5, 0], ["Pd", "1d", 0.5, 0.5, 0.5], ["Pd", "2h", 0.5, 0.5, 0.249], ["Pd", "4i", 0, 0.5, 0.1224], ["Pd", "4i", 0, 0.5, 0.3746], ["Sn", "1b", 0, 0, 0.5], ["Sn", "2g", 0, 0, 0.2505]], "relaxed_in": "r²SCAN", "starting_structure": "a calculated one from the Alexandria database"}, "values": {"unscreened_plasma_energy_of_free_electrons_eV": 2.45, "least_unscreened_plasma_energy_over_polarisations_eV": 2.16, "polarisation_of_plasmon_and_onset": "across c", "lowest_plasmon_eV": null, "interband_onset_eV": null, "reflectance_percent": {"450 nm": 61, "550 nm": 64, "633 nm": 65, "650 nm": 65}, "permittivity_at_633_nm": {"ε1": -5.4, "ε2": 34}, "interband_ε2": {"0.5 eV": 41, "0.75 eV": 43, "1 eV": 42, "1.25 eV": 43, "1.5 eV": 41, "2 eV": 33, "3 eV": 13, "5 eV": 6.9}, "plasmonic_quality_−ε1/ε2_at_633_nm": 0.16, "colour_CIELAB": {"L*": 84, "a*": 0, "b*": 3, "C*": 3}, "sunlight_absorbed_by_an_opaque_piece_percent": 38, "daylight_through_a_10_nm_film_percent": 15, "width_of_hyperbolic_range_eV": 0.0, "absorption_of_a_small_sphere_in_water_um2_per_um3": {"400 to 700 nm": 13, "700 to 1350 nm": 2.9}, "mean_interband_ε2_from_800_to_2500_nm": 42}, "ground_state": {"method": "r²SCAN", "program": "dft", "energy_above_hull_meV_per_atom": 0, "magnetic_order": "none"}, "notes_on_the_results": {"notes": ["The free electrons' plasma energy is 2.45 eV (2.6 across c and 2.2 along c). The plasmon is given for light polarised across c, where the crystal conducts best. That polarisation's ε₁ first rises through zero at 0.32 eV, but with an ε₂ of 56 that is too damped to count as a plasmon. That polarisation has no plasmon up to 24 eV.", "Up to 8 eV, the mean ε₂ of the transitions between bands has a local peak of 44 at 1.4 eV. For light polarised across c, the ε₂ of the transitions between bands is already over 1 at 0.3 eV, the lowest energy that is looked at, so no onset is given.", "The absorption of a small sphere of it in water has no strong, clear peak between 0.5 and 5 eV, but rises to 71 μm² per μm³ by 5 eV. The sphere's plasmon needs ε₁ near −3.5 and a small ε₂.", "From 1.74 eV to 1.87 eV, ε₁ is negative for one polarisation and positive for another. But to count as hyperbolic it has to be larger in size than ε₂ in both, and no such range is 0.05 eV wide. Within that stretch it comes nearest at 1.81 eV, where ε is −4.1 + 41i across c and 4.1 + 40i along c."]}, "run_times": {"this_property": ["r²SCAN single point with independent-particle optics (16 atoms, 256 k-points, 128-point k-mesh for the optics, 286 bands, k·p interpolation between the k-points): 4.2 min on 4 vCPUs (Intel Xeon)."]}}